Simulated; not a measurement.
{"formula": "AlSbO3", "space_group": "R-3", "property": "lattice thermal conductivity", "of": {"temperature_K": 300}, "method": {"name": "the phonons' Boltzmann equation with three-phonon, four-phonon and isotope scattering, and wave-like tunnelling between branches, on forces from r²SCAN+rVV10", "program": "The DFT code, phono3py 4.13 and FourPhonon 1.3, with our own scripts for the force constants", "known_error": "In our test of r²SCAN+rVV10 near 300 K on 14 crystals of layers or chains, and none of molecules, it was typically a factor of 1.4 from the measured value, and mostly too high."}, "notes": ["The conductivity is a mean over directions, for the perfect lattice as it is at 0 K, whether or not that survives to this temperature.", "The force constants were fitted to the forces in 142 randomly displaced supercells, with Born charges found by perturbation theory with r²SCAN.", "The strongest bonds set the cubic forces' share, which says little of a loosely held atom.", "The carriers' medians are weighted by the heat that each mode carries, and that of the free path needn't be the product of the other two. These medians follow whichever modes still carry the heat, so more scattering can raise them.", "Branches are counted from the lowest at each wavevector.", "The phonons' mesh has 1,089 wavevectors, and a listed mode's share of the heat is that of all its equivalent wavevectors together. The modes nearest Γ also stand for the longer waves that the mesh misses, so their shares, and those of the lowest frequencies, depend on the mesh.", "Tunnelling between branches is in the conductivity, and is left out of the shares of the heat and of the medians.", "The grains' walls are taken to scatter every phonon.", "The crystal is taken as perfectly ordered, and any mixing of its elements on one kind of site, as in a solid solution, would usually lower the conductivity, and greatly if their masses differ widely.", "Wavevectors q are in the reciprocal axes of the conventional cell.", "The values leave out spin–orbit coupling.", "The remaining notes are on the crystal's structure and ground state.", "The gap in r²SCAN+rVV10 is typically 20 to 30% too narrow, by our tests."], "caution": "Some of these results are doubtful; see the notes after them.", "structure": {"cell": {"a": 4.869, "c": 20.296}, "sites": [["Al", "6c", 0, 0, 0.1667], ["Sb", "6c", 0, 0, 0.4013], ["O", "18f", 0.0003, 0.3528, 0.5511]], "relaxed_in": "r²SCAN+rVV10", "starting_structure": "a calculated one from the Alexandria database"}, "values": {"conductivity_W_per_m_K": 31, "conductivity_by_axis_W_per_m_K": null, "isotopically_pure_conductivity_W_per_m_K": 31, "conductivity_in_100_nm_grains_W_per_m_K": 10, "frequency_below_which_heat_is_carried_in_100_nm_grains_cm-1": {"50%": 84, "90%": 326}, "percent_of_heat_by_the_lowest_three_branches_in_100_nm_grains": 71, "lattice_thermal_diffusivity_mm2_per_s": 15, "isochoric_heat_capacity_MJ_per_m3_K": 2.11, "heat_carriers": {"median_free_path_nm": 230, "median_speed_km_per_s": 3.5, "median_lifetime_ps": 49, "percent_of_heat_capacity_that_carries_half_the_heat": 0.86}, "frequency_below_which_heat_is_carried_cm-1": {"50%": 52, "90%": 190}, "percent_of_heat_by_frequency_cm-1": {"0 to 50": 43, "50 to 100": 40, "100 to 150": 5, "150 to 200": 3, "200 to 250": 3, "250 to 300": 2, "300 to 350": 2, "over 350": 3}, "percent_of_heat_by_branch": {"1": 20, "2": 26, "3": 42, "4": 0, "5": 0, "6": 1, "7 to 30": 10}, "modes_that_carry_the_most_heat": [{"branch": 3, "at": "q = (0, 0, 1/3)", "equivalent_wavevectors": 2, "frequency_cm-1": 12, "speed_km_per_s": 2.2, "lifetime_ps": 4100, "percent_of_heat": 6.4}, {"branch": 3, "at": "q = (1/11, 0, 0)", "equivalent_wavevectors": 6, "frequency_cm-1": 49, "speed_km_per_s": 6.6, "lifetime_ps": 110, "percent_of_heat": 5.9}, {"branch": 3, "at": "q = (0, 1/11, 1/3)", "equivalent_wavevectors": 6, "frequency_cm-1": 50, "speed_km_per_s": 6.4, "lifetime_ps": 91, "percent_of_heat": 3.9}, {"branch": 3, "at": "q = (1/11, 0, 1/3)", "equivalent_wavevectors": 6, "frequency_cm-1": 51, "speed_km_per_s": 6.4, "lifetime_ps": 90, "percent_of_heat": 3.9}, {"branch": 2, "at": "q = (1/11, 0, 0)", "equivalent_wavevectors": 6, "frequency_cm-1": 31, "speed_km_per_s": 4.2, "lifetime_ps": 140, "percent_of_heat": 3.3}, {"branch": 2, "at": "q = (0, 1/11, 1/3)", "equivalent_wavevectors": 6, "frequency_cm-1": 33, "speed_km_per_s": 4.1, "lifetime_ps": 130, "percent_of_heat": 2.3}, {"branch": 2, "at": "q = (1/11, 0, 1/3)", "equivalent_wavevectors": 6, "frequency_cm-1": 31, "speed_km_per_s": 4.0, "lifetime_ps": 120, "percent_of_heat": 2.1}, {"branch": 3, "at": "q = (1/11, 0, 2/3)", "equivalent_wavevectors": 6, "frequency_cm-1": 53, "speed_km_per_s": 6.0, "lifetime_ps": 71, "percent_of_heat": 2.1}], "heat_capacity_weighted_anharmonic_linewidth_percent_of_frequency": 1.0, "cubic_forces_at_classical_thermal_displacements_percent_of_harmonic": 14, "four_phonon_percent_of_heat_carrying_phonons_scattering": 2, "tunnelling_percent_of_conductivity": 1}, "ground_state": {"method": "r²SCAN+rVV10", "program": "dft", "energy_above_hull_meV_per_atom": 1, "magnetic_order": "none"}, "notes_on_the_results": {"notes": ["The values by direction aren't settled, since the mesh of phonons is too coarse for them.", "The conductivity would be 8% higher without four-phonon scattering, and 20% lower in the relaxation-time approximation.", "Our own correction for the longest sound waves, which phono3py's mesh samples poorly, gives 13% of the conductivity.", "By the fitted force constants, the lowest optical mode at Γ is 149 cm⁻¹, moving the atoms mostly perpendicular to c, with 93% of its kinetic energy on Sb; and the lowest mode of the waves that double the cell, at q = (0, 0, 3/2), is 28 cm⁻¹, moving the atoms mostly perpendicular to c, with 61% of its kinetic energy on Sb, 25% on O and 14% on Al. Under 40 cm⁻¹ the fit can be off by tens of cm⁻¹, and can hide a weak instability. A mode can be low because its atoms are heavy, so these shares needn't show which atom is held most loosely.", "A separate calculation of its harmonic spectrum, by frozen waves, found no imaginary mode at its own wavevectors.", "The remaining notes are on the crystal's structure and ground state.", "Learned potentials relaxed some other structures of this formula and put them higher, and DFT didn't calculate them, so one may still be lower."]}, "run_times": {"this_property": ["Drawing of randomly displaced supercells: 1 s on 4 vCPUs (Intel Xeon).", "r²SCAN+rVV10 single point, 98 runs: from 8 s (30 atoms, 2×2×2 k-mesh) to 22 s (40 atoms, 2×2×2 k-mesh) on 4 vCPUs, summing to 24 min.", "r²SCAN+rVV10 single point, 48 runs (50 atoms): from 5 s to 16 s (both of those: 6 k-points) on 16 vCPUs (AMD EPYC), summing to 6.4 min.", "r²SCAN DFPT permittivity and Born charges with their ground state (10 atoms, 81 k-points, further k-points of its own for the field's response): 12 s on 16 vCPUs (AMD EPYC).", "phono3py and FourPhonon, phonon Boltzmann transport with three-phonon scattering and randomly sampled four-phonon processes, after a fit of force constants to given forces (10 atoms, 1,089 three-phonon q-points): 5.6 min on 16 vCPUs (AMD EPYC).", "Together these used 4.9 vCPU-hours."]}}